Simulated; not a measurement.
{"formula": "YNb2Co9", "space_group": "R-3m", "property": "electric field gradients and quadrupole couplings", "method": {"name": "r²SCAN", "program": "dft", "known_error": "In our tests on 74 crystals, none a known magnet or with a U, 83 quadrupole couplings lay typically 10% from the measured ones, but small ones can be far off, and in four salts with nearly degenerate d orbitals Fe's Mössbauer splittings were mostly 1.6 to 3 times too large."}, "notes": ["The gradients are for atoms at rest. Vzz is the tensor's principal value of largest size. A coupling is the size of eQVzz/h, for the isotope's tabulated quadrupole moment Q (Stone, IAEA, INDC(NDS)-0833, 2021). A site's number counts its element's sites in the structure's order.", "The gradients are those of the magnetic state, whose order, uneven filling of the orbitals or slight distortion can give a site a gradient or an asymmetry that the structure's symmetry forbids. Where it makes a site's atoms differ, the largest is given. An NQR line leaves out the hyperfine field of that order, which would split it.", "The remaining notes are on the crystal's structure and ground state.", "r²SCAN puts the magnetic metals Cr, Fe and Co too low in energy beside many of their compounds, so one that has been made can seem unstable, most of all where that element is among its competing phases.", "r²SCAN can give a metal moments that are too large, or that the real one lacks, and can choose the wrong order."], "caution": "Some of these results are doubtful; see the notes after them.", "values": {"sites": {"Y": {"Vzz_1e21_V_per_m2": 5.1, "asymmetry": 0.0}, "Nb": {"Vzz_1e21_V_per_m2": 6.2, "asymmetry": 0.0, "Vzz_axis": "along c", "isotope": "93Nb", "quadrupole_coupling_size_MHz": 47.9, "highest_NQR_line_MHz": 7.99}, "Co1": {"Vzz_1e21_V_per_m2": -3.57, "asymmetry": 0.0, "isotope": "59Co", "quadrupole_coupling_size_MHz": 36.3, "highest_NQR_line_MHz": 7.78}, "Co2": {"Vzz_1e21_V_per_m2": -4.72, "asymmetry": 0.0, "isotope": "59Co", "quadrupole_coupling_size_MHz": 47.9, "highest_NQR_line_MHz": 10.3}, "Co3": {"Vzz_1e21_V_per_m2": -4.62, "asymmetry": 0.74, "isotope": "59Co", "quadrupole_coupling_size_MHz": 46.9, "highest_NQR_line_MHz": 9.47}}}, "structure": {"cell": {"a": 4.836, "c": 23.547}, "sites": [["Y", "3a", 0, 0, 0], ["Nb", "6c", 0, 0, 0.1452], ["Co", "3b", 0, 0, 0.5], ["Co", "6c", 0, 0, 0.3328], ["Co", "18h", 0.1655, 0.8345, 0.2482]], "relaxed_in": "r²SCAN", "starting_structure": "a calculated one from the Alexandria database"}, "ground_state": {"method": "r²SCAN", "program": "dft", "energy_above_hull_meV_per_atom": 44, "magnetic_order": "ferromagnetic"}, "notes_on_the_results": {"notes": ["By Löwdin's projections, Nb's d orbitals hold 4.46 electrons, and dxy + dx²−y² − (dxz + dyz)/2 − dz² is +0.14, with z along the axis of Vzz. These counts move charge from anions to cations, so they compare only between sites with like neighbours, and to about 0.03 electron. A positive imbalance makes Vzz more positive, but uneven p orbitals, which aren't counted, often outweigh it.", "At Y, Co1, Co2 and Co3, a coarser mesh of k-points may change the gradient by up to a quarter, or by 0.04 × 10²¹ V/m² where it is small."]}, "run_times": {"this_property": ["r²SCAN single point with electric field gradients, 2 runs (12 atoms, spin-polarised): 18 s (500 k-points) and 81 s (1,323 k-points) on 16 vCPUs.", "r²SCAN single point (12 atoms, 500 k-points, spin-polarised): 51 s on 16 vCPUs (Intel Xeon).", "Together these used 40 vCPU-minutes."]}}